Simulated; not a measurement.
{"formula": "BaCuSF", "space_group": "P4/nmm", "property": "point defect", "of": {"defect": "Cu vacancy"}, "method": {"name": "HSE06 supercell at one k-point, with the atoms held where r²SCAN left them after a search in PBEsol, and corrected for its size", "program": "VASP 6.6.1, with our DFT code for the band gap and the permittivities, and pydefect 0.10.1 for the correction", "known_error": "This sort of defect wasn't checked systematically, but donors' levels deeper than 0.1 eV were 0.3 eV from measured ones on average, and anion vacancies' 0.5 eV."}, "notes": ["Charges from +1 to −1 were calculated, in a supercell of 64 atoms whose images lie 11.6 Å apart. There, at one mean-value k-point, away from Γ, VASP relaxed seven defect structures with PBEsol, and then, with r²SCAN, the best at each charge that the defect held. A relaxation stops, often at its first step in the second functional, once it is predicted to gain under 4 meV more in the first or 8 meV in the second, and that gain is counted. One that runs out of steps may have up to 50 meV left. The size correction (after Kumagai and Oba) uses a static permittivity of 12.2 to 14.0 by axis.", "The remaining notes are on the crystal's structure and ground state.", "r²SCAN puts Cu's and Ag's filled d levels too high, so such a compound's gap is typically 0.6 to 1.1 eV too narrow, and can close."], "caution": "Some of these results are doubtful; see the notes after them.", "structure": {"origin_choice": 2, "cell": {"a": 4.092, "c": 9.071}, "sites": [["Ba", "2c", 0.25, 0.25, 0.3209], ["Cu", "2a", 0.75, 0.25, 0], ["S", "2c", 0.25, 0.25, 0.8568], ["F", "2b", 0.75, 0.25, 0.5]], "relaxed_in": "r²SCAN", "starting_structure": "a calculated one from the Materials Project"}, "values": {"host_band_gap_eV": 2.76, "stable_charges": [0, -1], "transition_levels": [{"charges": "0/-1", "above_valence_band_eV": 0.12, "below_conduction_band_eV": 2.64, "kind": "shallow acceptor"}]}, "ground_state": {"method": "r²SCAN", "program": "our DFT code", "energy_above_hull_meV_per_atom": 0, "magnetic_order": "none"}, "notes_on_the_results": {"notes": ["VASP then ran HSE06 on two of the defect's structures and on the perfect cell, with the atoms held. Those are the states that were stable in r²SCAN or might become so, and the hybrid hasn't tested any other charge. The valence-band top is the perfect cell's highest level, moved by r²SCAN's step from its k-point to the true top, and the gap of 2.8 eV is HSE06's by our DFT code.", "As the Fermi level rises through the gap, the defect's charge goes from 0 to −1. (0/−1) is shallow: no deeper state of its hole was found, and a hydrogen-like model with a calculated band mass of 1.5 free-electron masses binds it by roughly 0.12 eV. No positive state was found to be stable in the gap.", "Counting from the valence-band top, the study from r²SCAN's energies, in the same gap, has (0/−1) shallow, about 0.12 eV from the valence-band top by a hydrogen-like model.", "At a charge of −1, its 4 nearest S (at first 2.42 Å away) move about 0.1 Å outwards, and its 4 nearest Cu (at first 2.89 Å away) move by under 0.05 Å on average.", "In HSE06 some of the charge is in a band at a charge of 0, so that state is left out.", "These further numbers aren't settled. A state at a charge of 0 isn't counted, since some of the charge is in a band. If it is counted, then by HSE06's own states, at 0 and −1, (0/−1) lies 0.20 eV above the valence-band top. The energy of so spread a hole depends on the cell. At its one k-point, the perfect crystal's highest filled level lies 0.06 eV below the valence-band top, and the hole gains up to 0.11 eV by exchange with itself.", "A shallow level's depth isn't the hybrid's own, since the model takes its mass and permittivity from the study in r²SCAN. HSE06 often makes so wide a gap too narrow, by a few tenths of an eV or, in the widest, by over 2 eV, so levels may lie further from one edge or both than is given, and one just inside the true gap may be missed."]}, "run_times": {"this_property": ["Our DFT code, r²SCAN single point (8 atoms, 64 k-points): 16 s on 4 vCPUs (AMD EPYC 7R43).", "Our DFT code, HSE06 single point (8 atoms, 64 k-points): 10 s on 16 vCPUs (AMD EPYC).", "Our DFT code, r²SCAN single point with band energies (8 atoms, 128 k-points, bands at 4 k-points): 4 s on 4 vCPUs (AMD EPYC 9R45).", "Our DFT code, r²SCAN DFPT Γ-point phonons, permittivity and Born charges with their ground state (8 atoms, 100 k-points, further k-points of its own for the field's response): 63 s on 4 vCPUs (Intel Xeon 6975P-C).", "pydefect, finite-size charge corrections, 7 runs: 2 to 3 s each on 4 vCPUs (AMD EPYC), summing to 17 s.", "Its runs, timed or not, include those on the perfect crystal, and the semilocal search for the defect's structures."]}}